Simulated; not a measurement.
{"formula": "Rb3Cu2PuCl9", "space_group": "C2/m", "property": "band gap", "method": {"name": "HSE06, without phonons or spin–orbit coupling", "program": "dft"}, "notes": ["HSE06 exaggerates a metal's splitting of the spins, and can make a half-metal of one that really has no such gap, or no moments.", "The calculation keeps the crystal's symmetry, so it could miss a gap that needs orbitals or charges to order, or atoms to pair.", "The remaining notes are on the crystal's structure and ground state.", "r²SCAN binds monovalent Cu in halides too weakly against divalent Cu and the metal, by 0.3 to 0.5 eV for each Cu atom in our tests against measurement. So it makes the real CuCl, CuBr and CuI unstable, and halides with less Cu too stable.", "A partly filled 5f shell has several states in r²SCAN, and a calculation can end in one that is up to 0.1 eV per atom above the lowest, with another gap and another ranking of the magnetic orders. An order of the 5f electrons can distort a crystal far more here than it really does: in our tests it strained a cubic one by 3.5%.", "r²SCAN puts the filled 5f levels of plutonium too high and the empty ones too low, which can close a gap, and then makes its magnetic order unreliable.", "Without a U, r²SCAN+rVV10 can turn an insulating oxide or halide with moments into a metal.", "r²SCAN+rVV10 can give a metal moments that are too large, or that the real one lacks, and can choose the wrong order."], "caution": "Some of these results are doubtful; see the notes after them.", "structure": {"cell": {"a": 12.586, "b": 6.987, "c": 8.938, "beta": 92.95}, "sites": [["Rb", "2a", 0, 0, 0], ["Rb", "4i", 0.3323, 0, 0.6959], ["Cu", "4i", 0.3374, 0, 0.1343], ["Pu", "2c", 0, 0, 0.5], ["Cl", "2b", 0, 0.5, 0], ["Cl", "4e", 0.25, 0.25, 0], ["Cl", "4i", 0.1636, 0, 0.3249], ["Cl", "8j", 0.0915, 0.2635, 0.6778]], "relaxed_in": "r²SCAN+rVV10", "starting_structure": "a calculated one from the Alexandria database"}, "values": {"band_gap_eV": 0.0, "gap_of_one_spin_eV": 4.83}, "ground_state": {"method": "r²SCAN+rVV10", "program": "dft", "energy_above_hull_meV_per_atom": 30, "band_gap_eV": 0.0, "band_gap_with_spin_orbit_eV": 0.0, "magnetic_order": "ferrimagnetic"}, "notes_on_the_results": {"notes": ["The bands touch, cross or nearly do, so any gap is under 0.05 eV.", "The band edges aren't followed once the gap has closed, so how far the bands overlap or have crossed is unknown.", "It is a half-metal in HSE06: the minority spin has a gap of 4.83 eV, with the Fermi level about 1.2 eV above the gap's lower edge.", "In r²SCAN+rVV10 it is a half-metal too.", "The remaining notes are on the crystal's structure and ground state.", "The crystal's relaxation began in space group P-3m1 with 15 atoms in the primitive cell, and didn't keep that symmetry.", "The ground state's moments on plutonium are the spins alone, without the orbital moments that spin–orbit coupling brings. The real moments on plutonium, and their order, may be quite different, or they may vanish.", "Spin–orbit coupling takes the ground state's density of states at the Fermi level from 0.24 to 0.30 per eV per atom."], "on_the_method": {"known_error": "In our tests HSE06 and r²SCAN disagreed on which magnets are half-metals, as on Co₂MnSi and Co₂FeSi, and we have no test of one spin's gap against measurement."}}, "run_times": {"this_property": ["HSE06 single point with band energies, 4 runs (15 atoms, 36 k-points, spin-polarised): from 17 min (bands at 7 k-points) to 46 min (bands at 11 k-points) on 16 vCPUs, summing to 1.9 h.", "HSE06 single point with band energies (15 atoms, 36 k-points, bands at 11 k-points, spin-polarised): 12 min on 32 vCPUs (Intel Xeon).", "PBEsol+U single point, 2 runs (15 atoms, 9 k-points, spin-polarised): 18 to 30 s each on 4 vCPUs (Intel Xeon).", "PBEsol+U search for the lowest filling of the orbitals (15 atoms, 9 k-points, spin-polarised, light settings): 86 s on 4 vCPUs (Intel Xeon).", "Together these used 36 vCPU-hours."]}}